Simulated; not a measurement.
{"formula": "Sr11In3Ga4", "space_group": "Fm-3m", "property": "orbital make-up of the electronic states", "method": {"name": "r²SCAN, with Löwdin's projections of the states", "program": "our DFT code", "known_error": "In our tests on 61 crystals, our DFT code and VASP agreed within 0.05 eV on a centre and 1 point on a share nine times in ten, but another choice of orbitals often changes a share by 10 to 60% of itself, and typically moves a centre by 0.1 eV, or by 0.3 for an early metal's d and 0.7 for a metal's p."}, "notes": ["Our DFT code projects the states on free atoms' orbitals, made orthogonal by Löwdin's method, and our own script averages over energy, so counts and shares are approximate."], "caution": "The crystal's structure or ground state is in some doubt; see the notes after the results.", "structure": {"cell": {"a": 17.367}, "sites": [["Sr", "4a", 0, 0, 0], ["Sr", "4b", 0.5, 0.5, 0.5], ["Sr", "32f", 0.3667, 0.3667, 0.3667], ["Sr", "48h", 0, 0.1693, 0.1693], ["In", "24e", 0.2809, 0, 0], ["Ga", "32f", 0.1947, 0.1947, 0.1947]], "relaxed_in": "r²SCAN", "starting_structure": "a calculated one from the Materials Project"}, "values": {"filled_shells": null, "shares_at_the_fermi_level_percent": null}, "ground_state": {"method": "r²SCAN", "program": "our DFT code", "energy_above_hull_meV_per_atom": 5, "magnetic_order": "antiferromagnetic"}, "notes_on_the_results": {"notes": ["A run for this analysis departs from the ground state's: a moment differs by 0.25 μB. So one of the two isn't converged, or they are in different states. For that reason its figures, which follow, don't count as the crystal's values. Filled states per atom, of the shells that this analysis covers, with their centre, and in brackets their mean energies around the 10% and the 90% mark: In 5s, 1.7 electrons at −5.07 eV (−5.54 to −3.38); In 5p, 3.5 electrons at −0.82 eV (−1.93 to −0.14); Ga 4s, 1.4 electrons at −5.46 eV (−8.56 to −2.11); Ga 4p, 2.8 electrons at −1.71 eV (−5.52 to −0.40). Energies are from the Fermi level, and states are counted down to −17 eV. A shell may have gaps between its marks, and a little weight in a distant band can pull either one far out.", "A run for this analysis departs from the ground state's: a moment differs by 0.25 μB. So one of the two isn't converged, or they are in different states. For that reason its figures, which follow, don't count as the crystal's values. States at the Fermi level, per eV and per atom of each element: Sr 4d 0.212, In 5s 0.005, In 5p 0.864, Ga 4s 0.011 and Ga 4p 0.127. So the states there are 40% Sr 4d, 44% In 5p, 1% Ga 4s, 9% Ga 4p and 7% in other orbitals. The d shell of Sr is wide enough to take in part of its neighbours' states, so its share can be too high. All the states, of both spins, per eV and atom: 0.327 at the Fermi level. Below it they average 0.768 over 0.3 eV and 0.750 over 1.5 eV, and above it 0.375 and 0.828. Averaged over about 0.1 eV, the curve that gives those means has 0.618 at its own Fermi level, so the figures at the Fermi level depend much on how the states are smeared and sampled. Within 1.5 eV of the Fermi level, and averaged over about 0.1 eV, that density is highest (1.19) at the upper end of that range. It is lowest (0.19) at +0.25 eV.", "The remaining notes are on the crystal's structure and ground state.", "DFT often gives a metal weak moments that the real one lacks, so this one's may not be real."]}, "run_times": {"this_property": ["Our DFT code, r²SCAN single point with density of states, 4 runs (72 atoms, 3×3×3 k-mesh, 144-point k-mesh for the density of states, spin-polarised): 26 to 43 min each on 16 vCPUs (AMD EPYC), summing to 2.3 h.", "Our DFT code, r²SCAN single point with density of states, 4 runs (72 atoms, 75 k-points, 144-point k-mesh for the density of states, spin-polarised): 21 to 36 min each on 32 vCPUs (AMD EPYC), summing to 1.9 h.", "Together these used 97 vCPU-hours.", "Of these, the runs added for the analysis of the shells (methods run: r²SCAN) used 48 vCPU-hours.", "Of these, the runs added for the analysis of the Fermi level (methods run: r²SCAN) used 49 vCPU-hours.", "A calculation may also rest on runs that weren't added for it."]}}